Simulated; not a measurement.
{"film": "amorphous In–Ga–Zn oxide (In:Ga:Zn = 2:1:1)", "defect": "one H in an oxygen vacancy", "series": "Single H atoms in oxygen vacancies in amorphous In–Ga–Zn oxide (In:Ga:Zn = 2:1:1), from site to site", "method": "Plane-wave PAW DFT in our DFT code, at the one k-point (¼, ¼, ¼) and at the film's own fixed lattice. r²SCAN found the structures, with the middle of a smooth cutoff at 330 eV in the searches and then at 540 eV. HSE06, DD-PBE0 and HISS are single points at those structures, at 510 eV. DD-PBE0 has 1/ε∞ = 0.267 of exact exchange, by the film's calculated ε∞, and HISS is a double range-separated hybrid. An even number of electrons was relaxed without spin, and then tested for a lower magnetic state in r²SCAN, but in the hybrids only at saddles with a narrow gap. \"HSE06, relaxed\" is no single point, but has each structure converged again in HSE06. At each charge DFT relaxed starting structures about the site, and for a full shell that stayed there a learned potential proposed more. The lowest form at the site was taken, which needn't be the lowest in the cell. Where hops were searched, it then settled, step by step, into any lower minimum that it reaches with its electrons kept, either over less than 0.2 eV or, if that minimum is no hop away, by a way no higher than its lowest hop. Values are for the settled form unless they say otherwise. Only forms with the H on metal were searched, and a hydroxyl beside trapped electrons may lie lower. Further electrons count as the defect's if a metal within 4.2 Å of the H has a good share of them, so their trap may be a new bond beside it. Some starts at −1 moved metals or an O by 1 to 3 Å to make room for one, and how fast such a form arises is unknown. The learned potential followed up only the first round of those starts, and only where that gave a new or lower form. A formation energy has the Fermi level at the conduction edge, counts O from ½O₂ and H from ½H₂ at rest, and has Kumagai and Oba's correction for a charge's images. A level (q/q′) is the Fermi level at which those charges tie. Levels are counted from the same method's conduction edge in the perfect cell, with its atoms at rest, so a negative one is in the gap and a positive one in the band. That edge is at Γ, from a 2×2×2 mesh. Electrons that spread over more than a quarter of the atoms are the band's, and give no value. Atoms' shares and charges, lengths and harmonic wavenumbers are r²SCAN's. A free energy adds the ideal gas and three modes for each atom that comes or goes, and no other change in the film's vibrations or edges. To see whether the glass itself had relaxed, each full shell's form was undone, with any missing O put back in the best of up to 25 holes. A form one hop away wasn't, and may include such a gain. It's the end of one of the lowest few hops, and others may end lower. In, Ga and Zn count as bonded to O within 2.65, 2.35 and 2.5 Å, and to H within 2.45, 2.2 and 2.25. A bond to O is broken or made if it passes that by 0.15 Å on both sides. Coordinates are in Å from the O, the vacant site, the H or the middle of two H.", "film's_making": "The film is modelled by 8 cubic, periodic and stoichiometric cells of 171 atoms, with no surface and no hydrogen of their own. A learned potential cooled each from a melt, at 10 K/ps from 1,900 to 700 K, at no pressure. r²SCAN relaxed the cells to zero pressure, though a cube keeps a shear stress of about 1 GPa, and aged them: it put a vacancy (neutral, and +2) or a proton at each O, or a hydride beside each metal atom, relaxed, undid that and relaxed again, and kept any form that was over 0.04 eV lower with no O–O or metal–metal bond. A wider search can still find lower ones. A sputtered or ALD film isn't made so, and its structure may differ.", "known_errors": "At 34 sites r²SCAN's search was repeated with twice the effort and another seed. Of their 60 forms, 49 kept their energy within 0.05 eV. Seven came out lower, by up to 0.4 eV (about 30% of r²SCAN's gap), and four higher, by up to 0.75. Forms in five compositions were relaxed again in cells eight times as large, in r²SCAN at the lower cutoff and with no new search. Some bare vacancies then gave their electrons to the band, and fell by 0.4 to 1.5 eV (30% of r²SCAN's gap or more), so the small cell can hold forms that a film wouldn't. They were all three neutral ones whose filled level lay within 0.3 eV of the conduction edge, three of 13 from there to 0.7, and seven of nine at +1 within 0.6, but none of 13 deeper forms. With electrons kept at the defect, 39 levels moved by 0.05 eV (root mean square; 4% of that gap), and 81 formation energies by 0.06, but 20 others, in which more than five atoms move over 0.5 Å, by 0.18 (15%). At the same structures, 16 r²SCAN levels differed in VASP by 0.04 eV, and 40 formation energies by 0.07 (root mean squares; 3 and 5% of the gap). From each method's conduction edge, 29 levels lay on average 0.57 eV higher in r²SCAN than in the RPA with G₀W₀'s edge, and 0.40 higher in HSE06 (19 and 14% of G₀W₀'s gap). DD-PBE0's and HISS's differed from the RPA's by 2 and 5% of it (root mean squares), though their gaps are 17% wider. Those tests were made before starts that rearrange the film were added at −1. With about twice the starts, that form's energy then stayed within 0.05 eV at 11 of 16 sites, fell at two, by up to 0.7 eV (about half of r²SCAN's gap), and rose at three, by up to 0.5. In cells eight times as large, 20 forms with two electrons trapped beside one H were relaxed again too. Five of the nine whose filled level lay over r²SCAN's conduction edge or within 0.3 eV of it gave them to the band, but none of 11 deeper ones. With their electrons kept, their levels moved by 0.05 eV (root mean square; 3% of r²SCAN's gap). ", "lab_check": "We found no measured thermodynamic level or formation energy of this defect in an amorphous film, so those and their trends with composition are unchecked. In crystalline ZnO, r²SCAN makes H on an O site a shallow donor, as is observed. Five of hydrogen's harmonic wavenumbers in crystalline ZnO and In₂O₃ were 5.3% from measured ones in r²SCAN (root mean square, with the stretches' anharmonicity taken out), which just misses our bar of 5%. This defect's two were 8% low and 5% high. HSE06's gap of amorphous InGaZnO₄ is 21% under measured ones, and DD-PBE0's and HISS's are 8 to 9% over.", "cell": {"atoms": "In36 Ga18 Zn18 O99", "side_Å": 12.94, "film's_density_g/cm³": 6.1}, "site": "cell 8, site 147 (InGa2Zn), an O that was chosen at random, apart from its cell's others", "that_O_in_the_perfect_film": {"its_metals_(and_how_many_O_each_has)": "Ga at 1.86 Å (5 O), Ga at 1.88 Å (5 O), Zn at 2.10 Å (4 O), In at 2.14 Å (6 O)", "Bader_charge_e": -1.32, "electron's_potential_energy_over_the_mean_at_O_eV": -0.79, "atoms_within_3.5_Å_xyz": "O 0.00 0.00 0.00; Ga 1.17 0.59 1.32; Ga -0.09 -1.84 -0.35; Zn -1.80 -0.06 1.07; In 0.41 1.59 -1.37; O -0.86 1.01 2.35; O 1.30 2.34 0.52; O -1.51 -2.00 1.19; O 2.77 -0.02 0.50; O -1.69 -1.76 -1.40; O -0.80 0.70 -2.81; O 0.84 -2.08 -2.08; O 1.40 -2.70 0.44; O -3.18 0.46 -0.22; O 1.64 -0.30 2.84; O -1.48 2.98 -0.31; O 2.33 1.04 -2.28"}, "cell's_gap_eV": {"r²SCAN": 1.18, "HSE06": 2.25, "DD-PBE0": 3.1, "HISS": 3.16, "HSE06, relaxed": 2.33}, "calculated_static_permittivity_in_the_correction": 13.8, "charges": [{"charge": "+1", "starting_structures": "27", "hydrogen_is": "H on metal", "hydrogen": [{"nearest_O_Å": 2.456, "its_metals": "Zn at 1.84 Å (4 O), Ga at 1.86 Å (4 O), In at 1.97 Å (5 O)", "Bader_charge_e": -0.48}], "from_the_chosen_site_Å": 0.21, "film's_change": {"furthest_move": "Ga by 1.24 Å", "move_over_0.5_Å": "2 Ga, 4 Zn and 3 O", "bonds_broken": "2 In–O, 2 Ga–O and 4 Zn–O", "bonds_made": "3 Ga–O and 6 Zn–O"}, "atoms_within_3.5_Å_xyz": "H 0.00 0.00 0.00; Zn -1.62 -0.34 0.80; Ga 1.09 0.36 1.46; In 0.50 1.45 -1.24; O -0.63 0.60 2.30; O 2.52 -0.35 0.47; O 1.32 2.15 0.66; O -1.88 -1.58 -1.10; O -0.73 0.56 -2.66; O -1.42 -2.26 1.38; Ga 0.00 -3.08 0.39; O 0.66 -2.79 -1.29; O -1.48 2.86 -0.20; O -3.22 0.41 -0.05; O 2.36 0.94 -2.24", "H's_wavenumbers_cm⁻¹": [1257, 1114, 810], "formation_energy_eV": {"r²SCAN": 3.6, "HSE06": 3.64, "DD-PBE0": 4.04, "HISS": 4.41, "HSE06, relaxed": 3.67}, "of_which_the_images'_correction_in_r²SCAN_eV": 0.05, "a_lower_form_one_hop_away": {"hop": "from H on metal to a hydroxyl", "barrier_in_r²SCAN_eV": 1.46, "formation_energy_eV": {"r²SCAN": 3.51, "HSE06": 3.47, "DD-PBE0": 3.89, "HISS": 4.36, "HSE06, relaxed": 3.49}}, "to_add_for_a_free_energy_eV": {"note": "Those two gases can't be in equilibrium together. In H₂, water sets a far lower potential for O, which wasn't calculated."}}, {"charge": "0", "starting_structures": "9, of which 7 gave electrons to the conduction band", "hydrogen_is": "H on metal", "hydrogen": [{"nearest_O_Å": 2.615, "its_metals": "Ga at 1.67 Å (4 O), In at 2.08 Å (4 O)", "Bader_charge_e": -0.51}], "trapped_electrons": {"of_the_highest_filled_level": "In with 5 O has 17% (and gains 0.31 e), In with 5 O has 13% (and gains 0.21 e)", "closest_of_those_metals": "In–In at 3.21 Å, against 3.37 in the perfect film"}, "from_the_chosen_site_Å": 0.18, "film's_change": {"furthest_move": "O by 2.39 Å", "move_over_0.5_Å": "4 O, 2 Ga and 2 Zn", "bonds_broken": "4 In–O and 3 Zn–O", "bonds_made": "2 In–O, 1 Ga–O and 3 Zn–O"}, "trapped_electrons'_Kohn–Sham_level_eV": {"r²SCAN": 0.14, "HSE06": -0.23, "DD-PBE0": -0.97, "HISS": -0.67, "HSE06, relaxed": -0.45}, "formation_energy_eV": {"r²SCAN": 4.77, "HSE06": 4.69, "DD-PBE0": 4.76, "HISS": 5.22, "HSE06, relaxed": 4.68}}, {"charge": "−1", "starting_structures": "119, of which 74 gave electrons to the conduction band, 8 trapped their charge elsewhere in the film and 3 went to another place or bonding", "hydrogen_is": "H on metal", "hydrogen": [{"nearest_O_Å": 2.63, "its_metals": "Ga at 1.67 Å (4 O), In at 2.07 Å (4 O)", "Bader_charge_e": -0.51}], "trapped_electrons": {"of_the_highest_filled_level": "In with 5 O has 19% (and gains 0.59 e), In with 5 O has 15% (and gains 0.41 e)", "closest_of_those_metals": "In–In at 2.85 Å, against 3.37 in the perfect film"}, "from_the_chosen_site_Å": 0.16, "film's_change": {"furthest_move": "O by 2.40 Å", "move_over_0.5_Å": "4 O, 2 Ga and 2 Zn", "bonds_broken": "3 In–O and 3 Zn–O", "bonds_made": "1 In–O, 1 Ga–O and 3 Zn–O"}, "atoms_within_3.5_Å_xyz": "H 0.00 0.00 0.00; Ga -0.15 -1.65 -0.25; In 0.35 1.62 -1.24; Zn -2.09 -0.04 1.33; Ga 0.80 1.13 2.09; O 1.09 2.31 0.63; O -1.78 -1.62 -1.28; O -1.57 -1.88 1.28; O 0.73 -1.92 -2.01; O -0.99 0.94 2.53; O -0.93 0.80 -2.64; O 1.54 -0.47 2.44; O 1.29 -2.63 0.42; O 2.18 1.03 -2.19; O -3.30 0.56 -0.05; O -1.62 3.08 -0.20", "H's_wavenumbers_cm⁻¹": [1537, 866, 667], "trapped_electrons'_Kohn–Sham_level_eV": {"r²SCAN": 0.17, "HSE06": -0.27, "DD-PBE0": -1.01, "HISS": -0.67, "HSE06, relaxed": -0.5}, "formation_energy_eV": {"r²SCAN": 5.2, "HSE06": 4.88, "DD-PBE0": 4.59, "HISS": 5.11, "HSE06, relaxed": 4.81}, "of_which_the_images'_correction_in_r²SCAN_eV": 0.08, "to_add_for_a_free_energy_eV": {"note": "Those two gases can't be in equilibrium together. In H₂, water sets a far lower potential for O, which wasn't calculated."}}], "level_(+1/−1)_from_the_conduction_edge_eV": {"r²SCAN": 0.8, "HSE06": 0.62, "DD-PBE0": 0.28, "HISS": 0.35, "HSE06, relaxed": 0.57}, "that_level_with_the_lower_forms_one_hop_away_eV": {"r²SCAN": 0.84, "HSE06": 0.71, "DD-PBE0": 0.35, "HISS": 0.37, "HSE06, relaxed": 0.66}, "stable_charge_at_the_conduction_edge,_before_any_hop": {"r²SCAN": "+1", "HSE06": "+1", "DD-PBE0": "+1", "HISS": "+1", "HSE06, relaxed": "+1"}, "those_methods_agree_on_it": true, "formation_energy_of_this_site's_vacancy_with_no_H,_before_any_settling_elsewhere,_by_charge_eV": {"+2": {"r²SCAN": 4.04, "HSE06": 4.29, "DD-PBE0": 5.07, "HISS": 5.5, "HSE06, relaxed": 4.33}, "0": {"r²SCAN": 4.29, "HSE06": 4.1, "DD-PBE0": 4.15, "HISS": 4.56, "HSE06, relaxed": 4.09}}, "energy_of_filling_it_from_H₂,_for_each_H,_with_electrons_at_the_conduction_edge_eV": {"from charge 0 to +1": {"r²SCAN": -0.69, "HSE06": -0.46, "DD-PBE0": -0.11, "HISS": -0.15, "HSE06, relaxed": -0.42}, "from charge +2 to +1": {"r²SCAN": -0.43, "HSE06": -0.65, "DD-PBE0": -1.03, "HISS": -1.1, "HSE06, relaxed": -0.67}}, "notes": ["At charge 0, in r²SCAN, HSE06 and relaxed HSE06, the highest filled level lies over the conduction edge or within 0.6 eV of it, so in a larger cell the band may take its electrons.", "At charge −1, in r²SCAN and HSE06, the highest filled level lies over the conduction edge or within 0.3 eV of it, so in a larger cell the band may take its electrons.", "At charge −1, a start whose charge was trapped further off, and so doesn't count as this defect's, lay 0.3 eV lower in the search.", "At charge −1, the film doesn't go back once the defect is undone, but in r²SCAN stays 0.66 eV over where it began."], "note_on_the_runs": "A run of rough relaxations has up to four, with the time of all and the steps of the longest.", "run_times": ["rough r²SCAN relaxations of a search, in our DFT code, 21 runs (171 atoms): 51 to 627 s each on 8 vCPUs (AMD EPYC).", "relaxations with a learned potential, and not DFT, 2 runs (171 atoms): 4 to 7 s each on one shared H100.", "rough r²SCAN relaxations of a search, in our DFT code, 53 runs (171 atoms): 85 to 1,749 s each on 4 vCPUs (AMD EPYC, AMD EPYC 9755, Intel Xeon).", "r²SCAN relaxation and single point, in our DFT code, 7 runs (171 atoms): 231 to 535 s each on 8 vCPUs (AMD EPYC, AMD EPYC 9755).", "single points in HSE06, DD-PBE0, HISS, with the search for lower states, in our DFT code, 3 runs (171 atoms): 45 to 144 s each on one H100.", "HSE06 relaxation and single point, in our DFT code, 3 runs (171 atoms): 29 to 71 s each on one H100.", "single points in HSE06, DD-PBE0, HISS, with the search for lower states, in our DFT code, 2 runs (171 atoms): 44 to 50 s each on one H200.", "HSE06 relaxation and single point, in our DFT code, 2 runs (171 atoms): 27 to 29 s each on one H200.", "r²SCAN force constants by finite differences, in our DFT code, 3 runs (171 atoms): 235 to 348 s each on 8 vCPUs (AMD EPYC, AMD EPYC 9755).", "the molecule O₂ in each method, in our DFT code (2 atoms): 291 s on 8 vCPUs (AMD EPYC).", "the molecule H₂ in each method, in our DFT code (2 atoms): 179 s on 8 vCPUs (AMD EPYC).", "single points in r²SCAN, HSE06, DD-PBE0, HISS, with the search for lower states, in our DFT code (171 atoms): 142 s on one H100.", "single points in HSE06, with the search for lower states, in our DFT code (171 atoms): 44 s on one H200."]}